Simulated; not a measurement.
{"formula": "Fe2Pd8Cu", "space_group": "C2/m", "property": "Bader charges", "method": {"name": "r²SCAN, with Bader's analysis of the density", "program": "our DFT code", "known_error": "In our tests on over 100 crystals, our DFT code's and VASP's mean charges of an element differed by 0.01 e in the median, and by about 0.3 e at most, in perchlorates, where our DFT code's match a calculation with all the electrons."}, "notes": ["Sites are numbered by element in the order of the structure's list, and are given only where an element's atoms differ by 0.05 e or more.", "A Bader charge is not an oxidation state: in a salt it's usually smaller, and in an alloy it also counts how the atoms share the space.", "Our own script averages the atoms' charges, and gives any maximum of the density on a bond between two like atoms of a non-metal or metalloid to those atoms.", "Electrons between the atoms, as in an electride, count as an atom's unless the density has a maximum there.", "The remaining notes are on the crystal's structure and ground state.", "r²SCAN puts the magnetic metals Cr, Fe and Co too low in energy beside many of their compounds, so one that has been made can seem unstable, most of all where that element is among its competing phases.", "r²SCAN can give a metal moments that are too large, or that the real one lacks, and can choose the wrong order."], "values": {"mean_charges_e": {"Fe": 0.82, "Pd": -0.24, "Cu": 0.27}, "charges_of_unlike_sites_e": {"Pd1": -0.26, "Pd2": -0.24, "Pd3": -0.28, "Pd4": -0.17}, "mean_basin_volumes_Å3": {"Fe": 10.5, "Pd": 15.6, "Cu": 11.6}}, "structure": {"cell": {"a": 13.646, "b": 3.938, "c": 6.12, "beta": 106.8}, "sites": [["Fe", "4i", 0.2768, 0, 0.3491], ["Pd", "4i", 0.0993, 0, 0.4597], ["Pd", "4i", 0.1788, 0, 0.9185], ["Pd", "4i", 0.3546, 0, 0.7978], ["Pd", "4i", 0.4559, 0, 0.2676], ["Cu", "2a", 0, 0, 0]], "relaxed_in": "r²SCAN", "starting_structure": "a calculated one from the Alexandria database"}, "ground_state": {"method": "r²SCAN", "program": "our DFT code", "energy_above_hull_meV_per_atom": 27, "magnetic_order": "ferromagnetic"}, "run_times": {"this_property": ["Our DFT code, r²SCAN single point with Bader charges (11 atoms, 588 k-points, spin-polarised): 81 s on 16 vCPUs (AMD EPYC)."]}}